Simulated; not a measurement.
{"material": "SnS on Bi₂Te₂S", "family": "stacked monolayers of unlike semiconductors", "design": {"first": "Bi2Te2S", "second": "SnS"}, "what": "The band offsets of one monolayer on another. The barrier for an electron is the second sheet's conduction edge less the first's, and for a hole the first's valence edge less the second's. Where a sheet's two faces are of different elements, the one named last faces the other sheet. A polar sheet's free structure may be given either way up. No sheet's stability was tested. Structures are Cartesian, in Å.", "method": "The programs are VASP 6.6.1 (our patched build r9) and our DFT code, both without spin polarisation. Each free sheet is relaxed in r²SCAN+rVV10 in VASP, within its structure type, after a rough relaxation in PBEsol. Its band edges against the vacuum are from HSE06 in VASP, plus a shift by spin–orbit coupling. Its r²SCAN edges, which are given for comparison, are also VASP's, without the coupling. For Bi₂Te₂S, the spin–orbit shift is the difference between HSE06's bands with and without the coupling, in our DFT code. That sheet's bands are then interpolated onto a finer k-mesh, with the help of r²SCAN's bands with the coupling, also from our DFT code. For SnS, the spin–orbit shift is from r²SCAN in VASP. A slightly strained common cell gives the spacing, the binding and the dipole that joining makes, which is added to the offsets. The stack is relaxed in r²SCAN+rVV10 in VASP, with no dipole correction, and then in our DFT code, with a dipole correction, to forces of 0.03 eV/Å. Its binding and dipole are from single points in r²SCAN+rVV10 in our DFT code, with a dipole correction and without spin–orbit coupling. The common cell stands for a twisted or incommensurate stack, on which the spacing and binding depend. The sheets' mixing of states and screening of each other are left out, as are excitons, and an alloy is one ordered cell. The check against measurements used only VASP, with spin–orbit shifts from r²SCAN, so the steps in our DFT code are untested against measurement.", "check_against_measurements": {"summary": "No barrier for electrons was scored against a measurement in this family. Five between dichalcogenides of Mo, W or Pt were missed by 0.07 eV on average (Baranowski 2017, Li 2021, Catanzaro 2023, Zhao 2024, Zhang 2025). The one that was found for another sheet, from MoS₂ into BN, is converted from two measurements for holes that disagree (Xing 2020, Huberich 2026), and the calculation is 1.3 eV under their mean. The barrier for holes failed its check, mostly through doubtful measurements that it missed by up to 2.8 eV, as from WSe₂ into SnS₂ (Zribi 2019). It was 0.4 to 0.5 eV too small into BN from three dichalcogenides (Ulstrup 2019, Sushko 2020, Magorrian 2022), and 0.4 too large from MoSe₂ into PbI₂ (Xiao 2020). From WS₂ into GaS it is 0.97 eV, against 0.58 for stoichiometric GaS and 0.92 for a sulphur-poor film (Lu 2021). The least change below is a guess from those misses. No binding energy was checked.", "properties": {"barrier for electrons": {"bar": "unchecked", "least_change_taken_as_resolved": "0.6 eV"}}, "failed": {"barrier for holes": "an error in a change of 1.12 eV, against a bar of 0.35 and 1.07 for predicting no change, mostly through three doubtful measurements among nine"}}, "caution": "Some of these results are doubtful; see the notes after them.", "first": {"name": "Bi2Te2S", "formula": "Bi2Te2S", "structure_type": "five planes, like Bi₂Te₃", "edges_against_the_facing_vacuum_eV": {"r2SCAN": {"valence": -5.664, "conduction": -4.424}, "HSE06": {"valence": -5.842, "conduction": -4.404}, "HSE06_with_spin_orbit_shift": {"valence": -5.607, "conduction": -5.032}}, "edges_in_this_cell's_zone": ["0.12 Å⁻¹ from Γ", "Γ"], "gap_eV": 0.576, "least_direct_gap_eV": 0.724, "vacuum_rise_from_far_to_facing_side_eV": 0.0, "before_relaxing": {"symbols": ["Te", "Bi", "S", "Bi", "Te"], "cell": [[4.5, 0.0, 0.0], [-2.25, 3.897114, 0.0], [0.0, 0.0, 18.231097]], "positions": [[0.0, 0.0, 7.0], [0.0, 2.598076, 8.5], [2.25, 1.299038, 9.115549], [0.0, 0.0, 9.731097], [0.0, 2.598076, 11.231097]]}, "relaxed": {"symbols": ["Te", "Bi", "S", "Bi", "Te"], "cell": [[4.242655, 0.0, 0.0], [-2.121328, 3.674247, 0.0], [0.0, 0.0, 21.050007]], "positions": [[0.0, 0.0, 7.0], [0.0, 2.449498, 8.779352], [2.121328, 1.224749, 10.525004], [-0.0, 0.0, 12.270655], [0.0, 2.449498, 14.050007]]}}, "second": {"name": "SnS", "formula": "SnS", "structure_type": "puckered, like black phosphorus", "edges_against_the_facing_vacuum_eV": {"r2SCAN": {"valence": -4.925, "conduction": -3.03}, "HSE06": {"valence": -5.128, "conduction": -2.912}, "HSE06_with_spin_orbit_shift": {"valence": -5.123, "conduction": -2.997}}, "edges_in_this_cell's_zone": ["0.56 Å⁻¹ from Γ", "0.66 Å⁻¹ from Γ"], "gap_eV": 2.126, "least_direct_gap_eV": 2.324, "vacuum_rise_from_far_to_facing_side_eV": -0.0, "before_relaxing": {"symbols": ["Sn", "S", "Sn", "S"], "cell": [[4.026, 0.0, 0.0], [0.0, 4.4408, 0.0], [0.0, 0.0, 16.5864]], "positions": [[0.0, 0.177632, 9.5864], [2.013, 2.042768, 9.5864], [2.013, 2.398032, 7.0], [0.0, -0.177632, 7.0]]}, "relaxed": {"symbols": ["Sn", "S", "Sn", "S"], "cell": [[3.966142, 0.0, 0.0], [0.0, 4.347258, 0.0], [0.0, 0.0, 16.953471]], "positions": [[0.0, 0.215361, 9.953471], [1.983071, 1.958268, 9.53263], [1.983071, 2.38899, 7.0], [0.0, 4.131897, 7.420841]]}}, "alignment": "type II, with electrons in Bi₂Te₂S and holes in SnS, 0.15 eV apart", "barriers_from_first_into_second_eV": {"electron": 1.974, "hole": -0.424}, "stack": {"principal_strains": [[0.0187, -0.0077], [0.0079, -0.0177]], "spacing_A": 3.322, "rigid_binding_meV_per_A2": 17.89, "rise_of_second_sheet_by_the_dipole_eV": -0.06, "before_relaxing": {"symbols": ["Te", "Bi", "S", "Bi", "Te", "Te", "Bi", "S", "Bi", "Te", "Te", "Bi", "S", "Bi", "Te", "Te", "Bi", "S", "Bi", "Te", "Te", "Bi", "S", "Bi", "Te", "Te", "Bi", "S", "Bi", "Te", "Te", "Bi", "S", "Bi", "Te", "Te", "Bi", "S", "Bi", "Te", "Te", "Bi", "S", "Bi", "Te", "Te", "Bi", "S", "Bi", "Te", "Te", "Bi", "S", "Bi", "Te", "Te", "Bi", "S", "Bi", "Te", "Te", "Bi", "S", "Bi", "Te", "Sn", "S", "Sn", "S", "Sn", "S", "Sn", "S", "Sn", "S", "Sn", "S", "Sn", "S", "Sn", "S", "Sn", "S", "Sn", "S", "Sn", "S", "Sn", "S", "Sn", "S", "Sn", "S", "Sn", "S", "Sn", "S", "Sn", "S", "Sn", "S", "Sn", "S", "Sn", "S", "Sn", "S", "Sn", "S", "Sn", "S", "Sn", "S"], "cell": [[15.28088, 0.0, 0.0], [-7.334903, 13.40539, 0.0], [0.0, 0.0, 27.972478]], "positions": [[-3.244322, 12.374206, 7.0], [-1.520316, 10.655566, 8.779352], [-3.886889, 9.96811, 10.525004], [-3.244322, 12.374206, 12.270655], [-1.520316, 10.655566, 14.050007], [0.846258, 11.343022, 7.0], [2.570265, 9.624382, 8.779352], [0.203691, 8.936926, 10.525004], [0.846258, 11.343022, 12.270655], [2.570265, 9.624382, 14.050007], [4.936838, 10.311838, 7.0], [6.660845, 8.593198, 8.779352], [4.294271, 7.905742, 10.525004], [4.936838, 10.311838, 12.270655], [6.660845, 8.593198, 14.050007], [9.027418, 9.280655, 7.0], [10.751425, 7.562015, 8.779352], [8.384852, 6.874558, 10.525004], [9.027418, 9.280655, 12.270655], [10.751425, 7.562015, 14.050007], [-2.162882, 8.249471, 7.0], [-0.438875, 6.530831, 8.779352], [-2.805448, 5.843375, 10.525004], [-2.162882, 8.249471, 12.270655], [-0.438875, 6.530831, 14.050007], [1.927699, 7.218287, 7.0], [3.651705, 5.499647, 8.779352], [1.285132, 4.812191, 10.525004], [1.927699, 7.218287, 12.270655], [3.651705, 5.499647, 14.050007], [6.018279, 6.187103, 7.0], [7.742286, 4.468463, 8.779352], [5.375712, 3.781007, 10.525004], [6.018279, 6.187103, 12.270655], [7.742286, 4.468463, 14.050007], [10.108859, 5.155919, 7.0], [11.832866, 3.437279, 8.779352], [9.466293, 2.749823, 10.525004], [10.108859, 5.155919, 12.270655], [11.832866, 3.437279, 14.050007], [-1.081441, 4.124735, 7.0], [0.642566, 2.406095, 8.779352], [13.556873, 1.718639, 10.525004], [-1.081441, 4.124735, 12.270655], [0.642566, 2.406095, 14.050007], [3.009139, 3.093552, 7.0], [4.733146, 1.374912, 8.779352], [2.366573, 0.687455, 10.525004], [3.009139, 3.093552, 12.270655], [4.733146, 1.374912, 14.050007], [7.09972, 2.062368, 7.0], [8.823727, 0.343728, 8.779352], [-0.87775, 13.061662, 10.525004], [7.09972, 2.062368, 12.270655], [8.823727, 0.343728, 14.050007], [11.1903, 1.031184, 7.0], [5.579404, 12.717934, 8.779352], [3.212831, 12.030478, 10.525004], [11.1903, 1.031184, 12.270655], [5.579404, 12.717934, 14.050007], [0.0, 0.0, 7.0], [-5.610896, 11.68675, 8.779352], [7.303411, 10.999294, 10.525004], [0.0, 0.0, 12.270655], [-5.610896, 11.68675, 14.050007], [2.686915, 12.347591, 18.019007], [3.204858, 9.776167, 18.439848], [3.578317, 9.554802, 20.972478], [6.082754, 10.334725, 20.551637], [6.456212, 10.11336, 18.019007], [6.974155, 7.541936, 18.439848], [7.347614, 7.32057, 20.972478], [9.852051, 8.100494, 20.551637], [10.225509, 7.879128, 18.019007], [10.743453, 5.307704, 18.439848], [11.116911, 5.086339, 20.972478], [-1.659532, 5.866262, 20.551637], [-3.068876, 11.230476, 18.019007], [-2.550933, 8.659051, 18.439848], [-2.177475, 8.437686, 20.972478], [0.326962, 9.217609, 20.551637], [0.700421, 8.996244, 18.019007], [1.218364, 6.42482, 18.439848], [1.591822, 6.203454, 20.972478], [4.09626, 6.983378, 20.551637], [4.469718, 6.762012, 18.019007], [4.987661, 4.190588, 18.439848], [5.361119, 3.969223, 20.972478], [7.865557, 4.749146, 20.551637], [8.239015, 4.527781, 18.019007], [8.756958, 1.956356, 18.439848], [9.130416, 1.734991, 20.972478], [11.634854, 2.514914, 20.551637], [12.008312, 2.293549, 18.019007], [5.191353, 13.127515, 18.439848], [5.564811, 12.906149, 20.972478], [15.404151, 0.280683, 20.551637], [-1.286074, 5.644896, 18.019007], [-0.768131, 3.073472, 18.439848], [-0.394672, 2.852107, 20.972478], [2.109765, 3.63203, 20.551637], [2.483224, 3.410665, 18.019007], [3.001167, 0.839241, 18.439848], [3.374625, 0.617875, 20.972478], [5.879062, 1.397799, 20.551637], [6.252521, 1.176433, 18.019007], [-0.564439, 12.010399, 18.439848], [-0.190981, 11.789034, 20.972478], [2.313457, 12.568957, 20.551637], [-6.838174, 13.464707, 18.019007], [8.96065, 10.893283, 18.439848], [9.334108, 10.671918, 20.972478], [-3.442335, 11.451841, 20.551637]]}, "relaxed": {"symbols": ["Te", "Bi", "S", "Bi", "Te", "Te", "Bi", "S", "Bi", "Te", "Te", "Bi", "S", "Bi", "Te", "Te", "Bi", "S", "Bi", "Te", "Te", "Bi", "S", "Bi", "Te", "Te", "Bi", "S", "Bi", "Te", "Te", "Bi", "S", "Bi", "Te", "Te", "Bi", "S", "Bi", "Te", "Te", "Bi", "S", "Bi", "Te", "Te", "Bi", "S", "Bi", "Te", "Te", "Bi", "S", "Bi", "Te", "Te", "Bi", "S", "Bi", "Te", "Te", "Bi", "S", "Bi", "Te", "Sn", "S", "Sn", "S", "Sn", "S", "Sn", "S", "Sn", "S", "Sn", "S", "Sn", "S", "Sn", "S", "Sn", "S", "Sn", "S", "Sn", "S", "Sn", "S", "Sn", "S", "Sn", "S", "Sn", "S", "Sn", "S", "Sn", "S", "Sn", "S", "Sn", "S", "Sn", "S", "Sn", "S", "Sn", "S", "Sn", "S", "Sn", "S"], "cell": [[15.28088, 0.0, 0.0], [-7.334903, 13.40539, 0.0], [0.0, 0.0, 27.402866]], "positions": [[-3.261847, 12.417345, 7.059674], [-1.524606, 10.680034, 8.818152], [-3.896578, 9.964446, 10.564428], [-3.252113, 12.348081, 12.302201], [-1.50566, 10.606446, 14.066052], [0.831879, 11.388803, 7.059914], [2.569457, 9.648058, 8.823154], [0.226877, 8.95587, 10.55665], [0.863771, 11.331068, 12.315617], [2.596864, 9.581578, 14.080919], [4.925138, 10.37063, 7.055387], [6.655728, 8.619605, 8.819164], [4.311449, 7.927423, 10.547672], [4.96015, 10.300185, 12.319466], [6.676573, 8.52411, 14.075683], [9.012791, 9.323176, 7.042915], [10.741409, 7.591792, 8.80137], [8.371777, 6.901315, 10.555677], [9.034667, 9.25866, 12.298019], [10.796461, 7.49857, 14.030376], [-2.183404, 8.296355, 7.044453], [-0.441477, 6.55584, 8.808019], [-2.796342, 5.845665, 10.549672], [-2.142599, 8.236841, 12.259303], [-0.399303, 6.5152, 14.041118], [1.91534, 7.278764, 7.04877], [3.642825, 5.522912, 8.820263], [1.270993, 4.838229, 10.539088], [1.943793, 7.214176, 12.272602], [3.651762, 5.43418, 14.042187], [6.002588, 6.226942, 7.052825], [7.724156, 4.488246, 8.818653], [5.350209, 3.795598, 10.532244], [6.014762, 6.165553, 12.265504], [7.750527, 4.418147, 14.018908], [10.088147, 5.190688, 7.05704], [11.820776, 3.452108, 8.823856], [9.46765, 2.73495, 10.55778], [10.117957, 5.138594, 12.238958], [11.841091, 3.448796, 14.058689], [-1.09839, 4.165258, 7.059313], [0.627627, 2.423214, 8.829662], [13.536045, 1.723593, 10.582571], [-1.080848, 4.121987, 12.279805], [0.646319, 2.371014, 14.06916], [2.984173, 3.131806, 7.066529], [4.717115, 1.388501, 8.83115], [2.341214, 0.65959, 10.550273], [2.98833, 3.070619, 12.271463], [4.713251, 1.349682, 14.050116], [7.08028, 2.09861, 7.070943], [8.815285, 0.357747, 8.83882], [-0.886274, 13.042033, 10.555223], [7.086667, 2.033306, 12.273705], [8.796765, 0.3329, 14.088068], [11.174655, 1.065255, 7.069493], [5.567755, 12.735026, 8.838455], [3.221309, 12.048289, 10.587388], [11.193806, 1.020863, 12.328273], [5.592453, 12.68121, 14.110896], [-0.021575, 0.044731, 7.067551], [-5.622031, 11.705336, 8.826503], [7.30865, 10.984971, 10.570021], [-0.0005, -0.018031, 12.317306], [-5.598541, 11.649537, 14.091135], [2.730482, 12.314038, 17.383485], [3.219094, 9.752601, 17.80217], [3.566902, 9.537706, 20.348112], [6.084302, 10.318377, 19.964844], [6.456839, 10.12404, 17.413098], [6.993833, 7.546429, 17.83874], [7.332414, 7.336082, 20.399474], [9.853541, 8.105715, 20.033551], [10.169455, 7.895745, 17.469407], [10.760789, 5.303825, 17.800699], [11.132288, 5.090225, 20.349906], [-1.646412, 5.869564, 19.935743], [-3.074365, 11.234946, 17.323673], [-2.559961, 8.650347, 17.718017], [-2.174207, 8.452172, 20.269169], [0.33089, 9.211928, 19.852807], [0.702769, 8.984909, 17.307246], [1.204179, 6.413059, 17.694449], [1.56843, 6.200719, 20.24767], [4.087242, 6.972278, 19.908004], [4.497558, 6.795786, 17.366162], [5.013233, 4.205917, 17.724338], [5.324881, 3.971635, 20.294223], [7.857848, 4.746269, 20.069578], [8.230148, 4.556225, 17.523563], [8.799631, 1.961663, 17.80172], [9.136402, 1.711585, 20.35001], [11.648849, 2.505632, 20.004979], [11.985593, 2.247782, 17.460858], [5.22067, 13.089077, 17.858089], [5.603529, 12.886958, 20.392101], [0.13994, 0.278614, 19.88619], [-1.345161, 5.623394, 17.378946], [-0.771463, 3.048202, 17.742611], [-0.37495, 2.845816, 20.283445], [2.113077, 3.634003, 19.840273], [2.506279, 3.421309, 17.296438], [3.007909, 0.836713, 17.697436], [3.370398, 0.625237, 20.254156], [5.878558, 1.399866, 19.900562], [6.306599, 1.185542, 17.367392], [-0.546037, 12.00415, 17.71735], [-0.196481, 11.779093, 20.268748], [2.320462, 12.550365, 19.914672], [0.494904, 0.042333, 17.330988], [8.967638, 10.877952, 17.806525], [9.353079, 10.6932, 20.354701], [-3.433715, 11.458452, 19.879813]]}}, "notes_on_the_results": {"warnings": ["Whatever its alignment is said to be, the junction has next to no gap, by HSE06's or r²SCAN's edges or at the k-points of the strained stack. Electrons can then cross between the sheets, which the stack's coarse k-mesh counts badly, so the dipole, the barriers and the type of alignment are unreliable."]}, "run_times": ["HSE06 bands of a free sheet in our DFT code, on 12×12 k-points (5 atoms): 15 s on 16 vCPUs (AMD EPYC).", "HSE06 bands of a free sheet with spin–orbit coupling in our DFT code, on 12×12 k-points (5 atoms): 1,096 s on 16 vCPUs (Intel Xeon).", "r²SCAN bands of a free sheet with spin–orbit coupling in our DFT code, on 24×24 k-points (5 atoms): 25 s on 16 vCPUs (Intel Xeon).", "relaxation in r²SCAN+rVV10, in our DFT code (113 atoms): 247 s on 16 vCPUs (Intel Xeon).", "single point in r²SCAN+rVV10, in our DFT code, 3 runs (48 to 113 atoms): 21 to 97 s each on 16 vCPUs (AMD EPYC, Intel Xeon)."]}